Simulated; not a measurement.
{"formula": "SrLaO2Br", "space_group": "Cmcm", "property": "Bader charges", "method": {"name": "r²SCAN, with Bader's analysis of the density", "program": "our DFT code", "known_error": "In our tests on over 100 crystals, our DFT code's and VASP's mean charges of an element differed by 0.01 e in the median, and by about 0.3 e at most, in perchlorates, where our DFT code's match a calculation with all the electrons."}, "notes": ["A Bader charge is not an oxidation state: in a salt it's usually smaller, and in an alloy it also counts how the atoms share the space.", "Our own script averages the atoms' charges, and gives any maximum of the density on a bond between two like atoms of a non-metal or metalloid to those atoms.", "The remaining notes are on the crystal's structure and ground state.", "The gap in r²SCAN is typically 20 to 30% too narrow, by our tests."], "structure": {"cell": {"a": 5.9, "b": 13.195, "c": 5.874}, "sites": [["Sr", "4c", 0, 0.0872, 0.25], ["La", "4c", 0, 0.4185, 0.25], ["O", "8e", 0.2622, 0, 0], ["Br", "4c", 0, 0.7518, 0.25]], "relaxed_in": "r²SCAN", "starting_structure": "a calculated one, made by putting other elements into a structure from the Materials Project or the Crystallography Open Database and relaxing it with the learned potential PET-OMat"}, "values": {"mean_charges_e": {"Sr": 1.59, "La": 2.02, "O": -1.38, "Br": -0.84}, "mean_basin_volumes_Å3": {"Sr": 19.0, "La": 22.1, "O": 15.6, "Br": 41.9}}, "ground_state": {"method": "r²SCAN", "program": "our DFT code", "energy_above_hull_meV_per_atom": 14, "magnetic_order": "none"}, "run_times": {"this_property": ["Our DFT code, r²SCAN single point with Bader charges (10 atoms, 200 k-points): 20 s on 4 vCPUs (Intel Xeon)."]}}